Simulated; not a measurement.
{"formula": "Sr3Ga3SbSi2O14", "space_group": "P321", "property": "vacancy", "of": {"defect": "Ga vacancy", "charge": 0}, "method": {"name": "r²SCAN supercell, relaxed in a fixed cell", "program": "dft", "known_error": "In 25 pure metals the vacancy's energy was 0.3 eV from the measured one on average and up to 1.1 eV off, and five vacancies other than O's in compounds with a gap were 0.2 to 1.1 eV too low; no alloy or metallic compound was checked, and of magnetic compounds only two oxides, whose O vacancies were 0.3 and 0.9 eV too high."}, "notes": ["It is in a supercell of 138 atoms that repeats every 10.2 Å.", "In the compound the chemical potential of Ga is at most its element's, and wherever it is lower, the vacancy costs less by as much.", "Only the neutral defect was calculated, though in a crystal with a gap a charged one may cost less.", "The values leave out spin–orbit coupling.", "The remaining notes are on the crystal's structure and ground state.", "The gap in r²SCAN is typically 20 to 30% too narrow, by our tests."], "structure": {"cell": {"a": 8.286, "c": 5.091}, "sites": [["Sr", "3e", 0.4324, 0, 0], ["Ga", "3f", 0.7493, 0, 0.5], ["Sb", "1a", 0, 0, 0], ["Si", "2d", "1/3", "2/3", 0.4674], ["O", "2d", "1/3", "2/3", 0.7812], ["O", "6g", 0.094, 0.2223, 0.7711], ["O", "6g", 0.1681, 0.6952, 0.3348]], "relaxed_in": "r²SCAN", "starting_structure": "a calculated one from the Materials Cloud three-dimensional crystals database, as copied in the data set Massive Atomic Diversity"}, "values": {"formation_energy_with_its_atom_put_in_its_element_eV": 10.23, "the_same_with_no_atom_moved_eV": 11.05, "element_as": "α-Ga (space group Cmce)", "change_of_net_moment_muB": 1.0}, "ground_state": {"method": "r²SCAN", "program": "dft", "energy_above_hull_meV_per_atom": 0, "magnetic_order": "none"}, "notes_on_the_results": {"notes": ["Relaxing moves the nearest atoms: 4 O by between 0.99 Å inwards and 0.24 Å outwards. That counts only the distance from the site, and the whole move is up to 1.93 Å. The distances that shorten by 0.4 Å or more, to under 3.6 Å, are 1 O–O from 3.32 to 1.33 Å, 1 O–Sb from 4.24 to 2.80 Å, 1 Ga–O from 3.85 to 2.88 Å, 1 O–O from 2.94 to 2.54 Å and 1 O–O from 4.22 to 2.98 Å.", "The crystal's gap in r²SCAN is 4.38 eV, and the vacancy leaves 8.0 electrons in it, about 0.6 eV above the valence band (from 0.4 to 0.8 eV in this cell), and 2.0 electrons in it, about 1.3 eV above the valence band, and 1.0 empty states in it, about 3.0 eV above the valence band, and 2.0 empty states in it, about 3.6 eV above the valence band. Further filled levels lie up to about 0.1 eV above the valence band.", "A learned potential (PET-OMat) gave DFT its first guess. It also pushed the atoms around this vacancy to look for other minima, and the lowest that it reached in that way led DFT to the same energy as another starting structure. Six further starting structures for DFT had a new bond between two of the vacancy's anions, or one anion moved into the empty site. One of the second kind gave the lowest form. Also relaxed: the same site from a starting structure with bonded anions, 0.11 eV higher (its largest move is O's 1.87 Å, its shortest new contact is O–O at 1.35 Å and its highest filled level lies about 0.7 eV above the valence band); the same site from a starting structure with bonded anions, 0.20 eV higher (its largest move is O's 1.07 Å, its shortest new contact is O–O at 1.31 Å and its highest filled level lies about 0.8 eV above the valence band); the same site from its first guess, 0.53 eV higher (its largest move is O's 0.18 Å and its highest filled level lies about 0.4 eV above the valence band); the same site from a starting structure with an anion in the empty site, 0.64 eV higher; the same site from a starting structure with bonded anions, 0.83 eV higher."]}, "run_times": {"this_property": ["The learned potential PET-OMat, relaxations of a supercell with a vacancy (137 atoms, 1 defect position): 3.0 min on 16 vCPUs (AMD EPYC).", "r²SCAN relaxation in a fixed cell, 17 runs (2×2×2 k-mesh): from 99 s (138 atoms, 6 steps) to 10 min (137 atoms, spin-polarised, 21 steps) on 16 vCPUs (AMD EPYC), summing to 64 min.", "r²SCAN single point, 20 runs (137 atoms, spin-polarised): from 70 s to 4.4 min (both of those: 2×2×2 k-mesh) on 16 vCPUs (AMD EPYC), summing to 42 min.", "r²SCAN single point, 2 runs (23 atoms): 20 s (48 k-points) and 25 s (72 k-points) on 4 vCPUs (AMD EPYC).", "Together these used 29 vCPU-hours.", "Its runs, timed or not, include those on the perfect crystal, but not any shared ones behind its element's energy."]}}